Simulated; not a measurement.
{"formula": "Cu2GeSe3", "space_group": "P31m", "property": "orbital make-up of the electronic states", "method": {"name": "r²SCAN, with Löwdin's projections of the states", "program": "our DFT code", "known_error": "In our tests on 61 crystals, our DFT code and VASP agreed within 0.05 eV on a centre and 1 point on a share nine times in ten, but another choice of orbitals often changes a share by 10 to 60% of itself, and typically moves a centre by 0.1 eV, or by 0.3 for an early metal's d and 0.7 for a metal's p."}, "notes": ["Our DFT code projects the states on free atoms' orbitals, made orthogonal by Löwdin's method, and our own script averages over energy, so counts and shares are approximate.", "A shell's centre is the mean energy of the middle 80% of its filled states, over all its element's atoms, and its marks are the means around their 10% and 90% points. Its count includes its share of the bonds, so a formally empty shell has one too.", "Energies are from the Fermi level, and states are counted down to −12 eV, or −17 for Ge 4s, Ge 4p and Se 4p. A shell may have gaps between its marks, so its centre is a mean and needn't be a level. Weight in a distant band can pull a mark far out, and the centre too.", "Densities of states are of both spins, and are converged to about 5%, except beside narrow peaks and in dips. Those at the Fermi level are averaged over about 0.1 eV, so beside a steep edge they take in its tail.", "The rest of the states lies in shells that aren't named, such as most elements' outer s, or in no orbital, as between the atoms. Most metals' empty p shells aren't projected on, so their neighbours' counts and shares take in part of that weight.", "These states are calculated without spin–orbit coupling, which would split Se 4p."], "values": {"filled_shells": {"Cu 3d": {"electrons_per_atom": 9.7, "centre_eV": -2.5, "lower_mark_eV": -4.2, "upper_mark_eV": -1.3}, "Ge 4s": {"electrons_per_atom": 1.5, "centre_eV": -9.69, "lower_mark_eV": -15.2, "upper_mark_eV": -3.6}, "Ge 4p": {"electrons_per_atom": 2.2, "centre_eV": null, "lower_mark_eV": null, "upper_mark_eV": -2.0}, "Se 4p": {"electrons_per_atom": 4.6, "centre_eV": -4.18, "lower_mark_eV": -6.6, "upper_mark_eV": -1.1}}, "states_at_the_fermi_level_per_eV_per_atom": 0.44, "mean_states_per_eV_per_atom_in_ranges_from_the_fermi_level": {"−1.5 to 0 eV": 0.55, "−0.3 to 0 eV": 0.32, "0 to 0.3 eV": 0.62, "0 to 1.5 eV": 0.23}, "shares_at_the_fermi_level_percent": {"Se 4p": 53, "Cu 3d": 21, "Ge 4s": 13, "Ge 4p": 7, "the rest": 6}, "states_at_the_fermi_level_per_eV_per_atom_of_its_element": {"Cu 3d": 0.28, "Ge 4s": 0.34, "Ge 4p": 0.18, "Se 4p": 0.47}}, "structure": {"cell": {"a": 6.832, "c": 6.477}, "sites": [["Cu", "1a", 0, 0, 0], ["Cu", "3c", 0.3296, 0, 0.4639], ["Ge", "2b", "1/3", "2/3", 0.9972], ["Se", "1a", 0, 0, 0.3653], ["Se", "2b", "1/3", "2/3", 0.3662], ["Se", "3c", 0.3263, 0, 0.8404]], "relaxed_in": "r²SCAN", "starting_structure": "a calculated one from the Open Quantum Materials Database"}, "ground_state": {"method": "r²SCAN", "program": "our DFT code", "energy_above_hull_meV_per_atom": 94, "magnetic_order": "none"}, "notes_on_the_results": {"notes": ["Part of Ge 4p lies far down, among the s bands, which pull its lower mark down to −14.6 eV, and can pull its centre too, which comes out at −6.13 eV, so neither is given as a value.", "Within 1.5 eV of the Fermi level the density of states, per eV and atom and averaged over about 0.1 eV, is highest (1.26) at the lower end of that range. Within 1.5 eV of the Fermi level it is lowest (0.017) at +1.20 eV.", "The remaining notes are on the crystal's structure and ground state.", "Another structure of this formula, a measured one (COD 2108771) in space group Cc, lies 82 meV per atom below the crystal."]}, "run_times": {"this_property": ["Our DFT code, r²SCAN single point with density of states (12 atoms, 6×6×6 k-mesh, 1,210-point k-mesh for the density of states): 92 s on 16 vCPUs (Intel Xeon)."]}}